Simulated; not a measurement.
{"material": "amorphous Ta₀.₇P₀.₃O₂.₅ on InGaSb₂", "family": "amorphous insulators on silicon, germanium and other cubic channels", "design": {"channel": "InGaSb2", "host": "Ta", "guest": "P", "share": 0.3, "nitrogen": 0}, "what": "one periodic stack of amorphous Ta₀.₇P₀.₃O₂.₅ and InGaSb₂(001), with two interfaces", "formula": "Ga24In24Ta32O127P14Sb40", "method": "A stack is periodic, with two abrupt interfaces on InGaSb₂(001), and has no native oxide, interlayer, hydrogen or fixed charge. Both of the channel's faces end in Ga and In. The insulator has just enough extra anions to take the electrons of the faces' cut bonds. The channel is an unstrained, ordered cell of eight atoms, and not a random alloy. The insulator was melted and quenched between the faces by the learned potential PET-MAD, with every mass set to 25 u, under restraints that keep the channel whole, its back bonds free of anions, the anions apart and the film unpolarised. Then r²SCAN relaxed it for up to about eight steps at one k-point, with the channel's inner planes held, and lined up the two sides by the potentials at their atoms. The insulator's edges are medians over 6 cells of the glass alone, which PET-MAD quenched and r²SCAN relaxed. They are from PBE0 with 1/ε∞ of exact exchange, in one snapshot of PET-MAD's zero-point and 300 K vibrations. The channel's edges are HSE06's at r²SCAN's lattice, with the valence edge raised as spin–orbit coupling raises r²SCAN's. The code is our DFT code, but for the channel's lattice and spin–orbit shift and the glass's ε∞, which are VASP's.", "check_against_measurements": {"summary": "This method failed its check, against internal photoemission from one group on 12 channels and photoemission from seven groups on silicon. Between channels, a change in the insulator's conduction edge over the channel's valence edge was 0.68 eV off (root mean square), where 0.5 was allowed and predicting no change gives 0.70. A change of insulator was 0.69 eV off for electrons, against 0.64, and 0.87 for holes, against 0.92. Without silica, both were about twice as far off as predicting no change. Against internal photoemission, the conduction edges of insulators other than silica lay 0.5 eV too low on silicon, on average, and 0.5 eV too high on germanium. Barriers for holes were 0.7 eV too high on average, and Al₂O₃'s and HfO₂'s on silicon 0.9 to 2.3 eV too high. Nine of the alloy channels weren't compared, SiGe among them. The channel's gap, which the barrier for electrons subtracts, is unchecked, as are the density, the permittivity and the bonds.", "properties": {}}, "caveats": ["The potential feels no long-range field, and it sets where the ions near the interface end up, and so the interface's dipole. Melting eight pairs again in r²SCAN moved their mean barriers by up to 0.7 eV, and the standard errors leave that out.", "A stack has a gap if r²SCAN gives it over 0.3 eV at its one k-point. The others are averaged in, and the mean is unsound if they are the majority.", "By our own rule, a cell is partly crystallised if its cations' strongest Bragg peak is over half a perfect crystal's. Glassy ones have 0.15 to 0.4 of it, and some lie between.", "The hybrid's gaps of these glasses can miss those of real films by about 2 eV either way. Silica's is 9.9 eV against a measured 8.9 (Afanas'ev and Stesmans, 2000)."], "caution": "Some of these results are doubtful; see the notes after them.", "this_stack": {"electron_barrier_ev": 2.18, "hole_barrier_ev": 3.779, "r2scan_gap_at_one_k_point_ev": 1.038}, "mean_of_all_stacks": {"electron_barrier_ev": 1.949, "hole_barrier_ev": 4.01, "percent_with_a_gap": 90.0}, "partly_crystallised": false, "strongest_bragg_peak_of_the_cations": 0.216, "mean_atom_of_the_channel_faces": {"bonds_to_insulator_anions": 2.188, "bonds_to_insulator_cations": 0.062, "bonds_along_the_face": 0.0, "share_with_under_four_bonds": 0.0}, "largest_force_left_ev_angstrom": 0.115, "quench_ps": 13.8, "structure_from_learned_potential": {"lattice_angstrom": [[12.697, 0.0, 0.0], [0.0, 12.697, 0.0], [0.0, 0.0, 34.719]], "sites_fractional": [["Ga", 0.9897, 0.0036, 0.4505], ["In", 0.2579, 0.2243, 0.4636], ["Ga", 0.019, 0.5305, 0.4461], ["In", 0.2436, 0.7225, 0.4493], ["Ga", 0.4992, 0.9985, 0.4636], ["In", 0.7979, 0.2716, 0.4566], ["Ga", 0.519, 0.5133, 0.45], ["In", 0.7157, 0.7488, 0.4689], ["Sb", 0.1141, 0.3581, 0.4155], ["Sb", 0.3944, 0.123, 0.4125], ["Sb", 0.1213, 0.8776, 0.4122], ["Sb", 0.3822, 0.6103, 0.4026], ["Sb", 0.6327, 0.3726, 0.4134], ["Sb", 0.8769, 0.1232, 0.4043], ["Sb", 0.6058, 0.8715, 0.4141], ["Sb", 0.8706, 0.6435, 0.4132], ["Ga", 0.001, 0.25, 0.3646], ["In", 0.2547, 0.0039, 0.3667], ["Ga", 0.9989, 0.753, 0.367], ["In", 0.2369, 0.4831, 0.3651], ["Ga", 0.5034, 0.2524, 0.367], ["In", 0.7381, 0.9899, 0.3654], ["Ga", 0.4982, 0.7484, 0.365], ["In", 0.7547, 0.5062, 0.3663], ["Sb", 0.1164, 0.125, 0.32], ["Sb", 0.3836, 0.375, 0.32], ["Sb", 0.1164, 0.625, 0.32], ["Sb", 0.3836, 0.875, 0.32], ["Sb", 0.6164, 0.125, 0.32], ["Sb", 0.8836, 0.375, 0.32], ["Sb", 0.6164, 0.625, 0.32], ["Sb", 0.8836, 0.875, 0.32], ["Ga", 0.0, 0.0, 0.2743], ["In", 0.25, 0.25, 0.2743], ["Ga", 0.0, 0.5, 0.2743], ["In", 0.25, 0.75, 0.2743], ["Ga", 0.5, 0.0, 0.2743], ["In", 0.75, 0.25, 0.2743], ["Ga", 0.5, 0.5, 0.2743], ["In", 0.75, 0.75, 0.2743], ["Sb", 0.1164, 0.375, 0.2286], ["Sb", 0.3836, 0.125, 0.2286], ["Sb", 0.1164, 0.875, 0.2286], ["Sb", 0.3836, 0.625, 0.2286], ["Sb", 0.6164, 0.375, 0.2286], ["Sb", 0.8836, 0.125, 0.2286], ["Sb", 0.6164, 0.875, 0.2286], ["Sb", 0.8836, 0.625, 0.2286], ["Ga", 0.0, 0.25, 0.1829], ["In", 0.25, 0.0, 0.1829], ["Ga", 0.0, 0.75, 0.1829], ["In", 0.25, 0.5, 0.1829], ["Ga", 0.5, 0.25, 0.1829], ["In", 0.75, 0.0, 0.1829], ["Ga", 0.5, 0.75, 0.1829], ["In", 0.75, 0.5, 0.1829], ["Sb", 0.1164, 0.125, 0.1371], ["Sb", 0.3836, 0.375, 0.1371], ["Sb", 0.1164, 0.625, 0.1371], ["Sb", 0.3836, 0.875, 0.1371], ["Sb", 0.6164, 0.125, 0.1371], ["Sb", 0.8836, 0.375, 0.1371], ["Sb", 0.6164, 0.625, 0.1371], ["Sb", 0.8836, 0.875, 0.1371], ["Ga", 0.0003, 0.9969, 0.0911], ["In", 0.2511, 0.2503, 0.0898], ["Ga", 0.0057, 0.4955, 0.0923], ["In", 0.2463, 0.7546, 0.0909], ["Ga", 0.4984, 0.9976, 0.0933], ["In", 0.7418, 0.2573, 0.0923], ["Ga", 0.4999, 0.4958, 0.0902], ["In", 0.7444, 0.7572, 0.0924], ["Sb", 0.1319, 0.391, 0.045], ["Sb", 0.3887, 0.1176, 0.0471], ["Sb", 0.1048, 0.8655, 0.0436], ["Sb", 0.3768, 0.621, 0.0474], ["Sb", 0.6181, 0.377, 0.0414], ["Sb", 0.8818, 0.1347, 0.0508], ["Sb", 0.6102, 0.8786, 0.0463], ["Sb", 0.8751, 0.6194, 0.053], ["Ga", 0.9775, 0.2922, 0.0102], ["In", 0.2508, 0.9923, 0.005], ["Ga", 0.9979, 0.7034, 0.0013], ["In", 0.221, 0.5597, 0.992], ["Ga", 0.4921, 0.2489, 0.0009], ["In", 0.745, 0.0125, 0.0064], ["Ga", 0.5207, 0.7234, 0.007], ["In", 0.7554, 0.5113, 0.9979], ["Ta", 0.6208, 0.2974, 0.8157], ["Ta", 0.3401, 0.4327, 0.5214], ["O", 0.9563, 0.8966, 0.5474], ["O", 0.2532, 0.1455, 0.5176], ["O", 0.9896, 0.5043, 0.4983], ["O", 0.4654, 0.6739, 0.5621], ["Ta", 0.9159, 0.3525, 0.8108], ["O", 0.2353, 0.3385, 0.5406], ["O", 0.6446, 0.8589, 0.7683], ["O", 0.2517, 0.1165, 0.6709], ["O", 0.4798, 0.4733, 0.9585], ["P", 0.1402, 0.3152, 0.9074], ["Ta", 0.5332, 0.0562, 0.6033], ["O", 0.9063, 0.4008, 0.9862], ["O", 0.9857, 0.4689, 0.8341], ["O", 0.9239, 0.022, 0.8256], ["O", 0.5977, 0.626, 0.4698], ["O", 0.0539, 0.5432, 0.5745], ["O", 0.5649, 0.9168, 0.5979], ["O", 0.3308, 0.8611, 0.9856], ["O", 0.5026, 0.3862, 0.8142], ["O", 0.5553, 0.8835, 0.8726], ["O", 0.6132, 0.393, 0.6997], ["O", 0.4364, 0.9268, 0.9263], ["Ta", 0.4906, 0.6867, 0.5081], ["O", 0.2288, 0.0762, 0.5833], ["O", 0.673, 0.6982, 0.8308], ["O", 0.3769, 0.8777, 0.5639], ["Ta", 0.8362, 0.9855, 0.8683], ["O", 0.6783, 0.0848, 0.9595], ["O", 0.9149, 0.5737, 0.6521], ["P", 0.0826, 0.5046, 0.86], ["O", 0.4053, 0.519, 0.7234], ["O", 0.6703, 0.4763, 0.9291], ["O", 0.8194, 0.4323, 0.6891], ["O", 0.6092, 0.0444, 0.4931], ["O", 0.134, 0.2939, 0.6114], ["O", 0.8605, 0.3325, 0.7597], ["O", 0.3958, 0.3075, 0.705], ["O", 0.5127, 0.5511, 0.6595], ["O", 0.4664, 0.3541, 0.6358], ["O", 0.3789, 0.9809, 0.4923], ["O", 0.0549, 0.3276, 0.7819], ["Ta", 0.3122, 0.001, 0.5401], ["O", 0.7698, 0.9485, 0.5329], ["O", 0.865, 0.8832, 0.9096], ["Ta", 0.3359, 0.7914, 0.9396], ["O", 0.3461, 0.678, 0.7627], ["O", 0.8143, 0.1192, 0.641], ["O", 0.0029, 0.7325, 0.5981], ["O", 0.0883, 0.7097, 0.67], ["P", 0.8405, 0.5566, 0.687], ["O", 0.2829, 0.4196, 0.6267], ["O", 0.5789, 0.9994, 0.8164], ["O", 0.1611, 0.2099, 0.8267], ["O", 0.8866, 0.4069, 0.9048], ["O", 0.8765, 0.117, 0.528], ["Ta", 0.7132, 0.0963, 0.5259], ["O", 0.3619, 0.0961, 0.7287], ["O", 0.8102, 0.8775, 0.9793], ["Ta", 0.2554, 0.9029, 0.8616], ["P", 0.4813, 0.9682, 0.8893], ["O", 0.0484, 0.1266, 0.7826], ["O", 0.479, 0.7788, 0.8115], ["O", 0.5326, 0.076, 0.8928], ["O", 0.473, 0.7177, 0.9543], ["O", 0.2058, 0.2315, 0.7557], ["O", 0.9419, 0.2729, 0.4899], ["O", 0.4635, 0.5835, 0.8954], ["O", 0.1572, 0.5714, 0.8394], ["P", 0.1179, 0.2261, 0.7858], ["O", 0.4553, 0.5244, 0.5006], ["O", 0.2678, 0.4753, 0.945], ["O", 0.5176, 0.1847, 0.8005], ["O", 0.2506, 0.6847, 0.9533], ["O", 0.1245, 0.6199, 0.4651], ["O", 0.8957, 0.9219, 0.4782], ["O", 0.7471, 0.2753, 0.9255], ["Ta", 0.3687, 0.3776, 0.9415], ["Ta", 0.4809, 0.4267, 0.6863], ["O", 0.7546, 0.8893, 0.8403], ["O", 0.4792, 0.9295, 0.7051], ["O", 0.7925, 0.56, 0.8672], ["O", 0.0861, 0.2057, 0.8971], ["O", 0.8696, 0.6003, 0.7244], ["O", 0.6628, 0.3524, 0.7668], ["Ta", 0.2841, 0.2139, 0.7095], ["P", 0.9027, 0.8754, 0.9519], ["O", 0.2518, 0.2842, 0.9171], ["O", 0.9912, 0.1945, 0.9705], ["Ta", 0.7487, 0.3366, 0.7231], ["O", 0.039, 0.5475, 0.898], ["O", 0.9451, 0.2352, 0.8389], ["O", 0.0997, 0.467, 0.6466], ["O", 0.2398, 0.8199, 0.8154], ["O", 0.3669, 0.5675, 0.8274], ["O", 0.37, 0.7407, 0.4875], ["O", 0.7314, 0.2046, 0.6998], ["Ta", 0.0474, 0.0959, 0.9399], ["O", 0.8293, 0.7681, 0.5139], ["O", 0.2397, 0.5394, 0.521], ["O", 0.167, 0.8528, 0.6127], ["O", 0.651, 0.6666, 0.9005], ["O", 0.1036, 0.7246, 0.5317], ["O", 0.8525, 0.5792, 0.9539], ["Ta", 0.6188, 0.8452, 0.8219], ["P", 0.3821, 0.6409, 0.723], ["P", 0.6889, 0.6155, 0.8627], ["O", 0.1783, 0.0657, 0.9574], ["O", 0.1488, 0.0037, 0.8505], ["P", 0.9737, 0.1743, 0.5125], ["O", 0.5859, 0.7947, 0.5089], ["O", 0.3625, 0.3085, 0.9891], ["O", 0.6156, 0.5171, 0.8524], ["O", 0.4154, 0.4153, 0.5713], ["O", 0.3759, 0.7734, 0.6339], ["O", 0.192, 0.3191, 0.6801], ["Ta", 0.6012, 0.674, 0.6709], ["Ta", 0.0943, 0.5766, 0.5248], ["O", 0.9693, 0.7769, 0.9562], ["O", 0.6562, 0.8009, 0.6937], ["O", 0.5891, 0.7274, 0.6229], ["O", 0.2199, 0.8755, 0.9121], ["Ta", 0.7461, 0.3966, 0.892], ["O", 0.0497, 0.2021, 0.5462], ["Ta", 0.0495, 0.616, 0.6269], ["O", 0.2574, 0.8879, 0.6848], ["O", 0.7736, 0.3643, 0.8325], ["P", 0.3761, 0.3548, 0.6069], ["O", 0.6259, 0.2921, 0.8715], ["O", 0.2005, 0.645, 0.6168], ["O", 0.6119, 0.1231, 0.6488], ["Ta", 0.4608, 0.483, 0.8546], ["P", 0.1693, 0.3731, 0.6418], ["O", 0.4137, 0.378, 0.8868], ["Ta", 0.6391, 0.1713, 0.9204], ["P", 0.5989, 0.096, 0.7917], ["Ta", 0.6183, 0.925, 0.72], ["O", 0.9709, 0.0556, 0.8918], ["O", 0.3461, 0.7653, 0.873], ["O", 0.6475, 0.1191, 0.5724], ["O", 0.718, 0.009, 0.6916], ["O", 0.488, 0.694, 0.7121], ["O", 0.713, 0.228, 0.5034], ["O", 0.3836, 0.9817, 0.8604], ["O", 0.625, 0.6273, 0.9878], ["O", 0.1817, 0.9207, 0.5368], ["Ta", 0.0865, 0.835, 0.5673], ["O", 0.4371, 0.0764, 0.5638], ["O", 0.0577, 0.5814, 0.979], ["Ta", 0.9626, 0.4914, 0.9446], ["O", 0.973, 0.9736, 0.9607], ["O", 0.599, 0.0629, 0.7497], ["O", 0.08, 0.3681, 0.9395], ["Ta", 0.2218, 0.756, 0.6533], ["O", 0.4211, 0.0288, 0.6398], ["P", 0.863, 0.8829, 0.5188], ["Ta", 0.3497, 0.9997, 0.6854], ["Ta", 0.0399, 0.1087, 0.8426], ["O", 0.0404, 0.0995, 0.4865], ["O", 0.7446, 0.0857, 0.8832], ["Ta", 0.3508, 0.716, 0.8196], ["Ta", 0.4663, 0.7944, 0.5946], ["P", 0.7243, 0.1136, 0.6669], ["O", 0.3557, 0.3541, 0.4774], ["O", 0.1359, 0.3894, 0.8708], ["O", 0.7285, 0.5975, 0.6719], ["O", 0.7, 0.1574, 0.8032], ["O", 0.3361, 0.2467, 0.5975], ["O", 0.5302, 0.2415, 0.9485], ["Ta", 0.1936, 0.2087, 0.5667], ["O", 0.2965, 0.6642, 0.6936], ["Ta", 0.5593, 0.5872, 0.9384]]}, "structure_after_r2scan": {"lattice_angstrom": [[12.697, 0.0, 0.0], [0.0, 12.697, 0.0], [0.0, 0.0, 34.719]], "sites_fractional": [["Ga", 0.9956, 0.0067, 0.4493], ["In", 0.2562, 0.2269, 0.4618], ["Ga", 0.0185, 0.5307, 0.4456], ["In", 0.2458, 0.7241, 0.4485], ["Ga", 0.5021, 0.0047, 0.4607], ["In", 0.8018, 0.2758, 0.4558], ["Ga", 0.523, 0.5172, 0.448], ["In", 0.7177, 0.7508, 0.4697], ["Sb", 0.1125, 0.3586, 0.4159], ["Sb", 0.3958, 0.1288, 0.4112], ["Sb", 0.1247, 0.8789, 0.4121], ["Sb", 0.3827, 0.611, 0.4019], ["Sb", 0.6356, 0.3741, 0.413], ["Sb", 0.8765, 0.123, 0.4046], ["Sb", 0.6063, 0.87, 0.4146], ["Sb", 0.872, 0.6467, 0.4139], ["Ga", 0.0002, 0.2494, 0.3642], ["In", 0.2567, 0.0055, 0.3662], ["Ga", 0.0005, 0.7545, 0.3667], ["In", 0.2367, 0.4816, 0.365], ["Ga", 0.5058, 0.2556, 0.3658], ["In", 0.7375, 0.989, 0.3655], ["Ga", 0.4991, 0.7491, 0.3644], ["In", 0.7573, 0.5093, 0.3661], ["Sb", 0.1164, 0.125, 0.32], ["Sb", 0.3836, 0.375, 0.32], ["Sb", 0.1164, 0.625, 0.32], ["Sb", 0.3836, 0.875, 0.32], ["Sb", 0.6164, 0.125, 0.32], ["Sb", 0.8836, 0.375, 0.32], ["Sb", 0.6164, 0.625, 0.32], ["Sb", 0.8836, 0.875, 0.32], ["Ga", 0.0, 0.0, 0.2743], ["In", 0.25, 0.25, 0.2743], ["Ga", 0.0, 0.5, 0.2743], ["In", 0.25, 0.75, 0.2743], ["Ga", 0.5, 0.0, 0.2743], ["In", 0.75, 0.25, 0.2743], ["Ga", 0.5, 0.5, 0.2743], ["In", 0.75, 0.75, 0.2743], ["Sb", 0.1164, 0.375, 0.2286], ["Sb", 0.3836, 0.125, 0.2286], ["Sb", 0.1164, 0.875, 0.2286], ["Sb", 0.3836, 0.625, 0.2286], ["Sb", 0.6164, 0.375, 0.2286], ["Sb", 0.8836, 0.125, 0.2286], ["Sb", 0.6164, 0.875, 0.2286], ["Sb", 0.8836, 0.625, 0.2286], ["Ga", 0.0, 0.25, 0.1829], ["In", 0.25, 0.0, 0.1829], ["Ga", 0.0, 0.75, 0.1829], ["In", 0.25, 0.5, 0.1829], ["Ga", 0.5, 0.25, 0.1829], ["In", 0.75, 0.0, 0.1829], ["Ga", 0.5, 0.75, 0.1829], ["In", 0.75, 0.5, 0.1829], ["Sb", 0.1164, 0.125, 0.1371], ["Sb", 0.3836, 0.375, 0.1371], ["Sb", 0.1164, 0.625, 0.1371], ["Sb", 0.3836, 0.875, 0.1371], ["Sb", 0.6164, 0.125, 0.1371], ["Sb", 0.8836, 0.375, 0.1371], ["Sb", 0.6164, 0.625, 0.1371], ["Sb", 0.8836, 0.875, 0.1371], ["Ga", 0.0, 0.9967, 0.0915], ["In", 0.2513, 0.2517, 0.0899], ["Ga", 0.0081, 0.4935, 0.0924], ["In", 0.2484, 0.7526, 0.0906], ["Ga", 0.4989, 0.9975, 0.0929], ["In", 0.7427, 0.2556, 0.0919], ["Ga", 0.499, 0.4958, 0.0898], ["In", 0.744, 0.7577, 0.0925], ["Sb", 0.134, 0.3911, 0.0434], ["Sb", 0.3875, 0.1179, 0.0466], ["Sb", 0.1023, 0.8624, 0.0432], ["Sb", 0.3759, 0.6183, 0.0453], ["Sb", 0.6152, 0.3738, 0.0407], ["Sb", 0.8824, 0.1307, 0.0499], ["Sb", 0.6089, 0.8761, 0.0451], ["Sb", 0.8789, 0.6212, 0.0534], ["Ga", 0.9798, 0.2859, 0.0103], ["In", 0.249, 0.9904, 0.0061], ["Ga", 0.997, 0.7048, 0.9998], ["In", 0.2192, 0.5609, 0.9892], ["Ga", 0.4866, 0.2494, 0.9993], ["In", 0.746, 0.0084, 0.0061], ["Ga", 0.5211, 0.7199, 0.0055], ["In", 0.7531, 0.5129, 0.0017], ["Ta", 0.6282, 0.2895, 0.8141], ["Ta", 0.3444, 0.4334, 0.5188], ["O", 0.9579, 0.8991, 0.548], ["O", 0.2574, 0.1496, 0.5162], ["O", 0.9924, 0.5064, 0.4982], ["O", 0.4612, 0.671, 0.5607], ["Ta", 0.9221, 0.3535, 0.8087], ["O", 0.2386, 0.3425, 0.5397], ["O", 0.6586, 0.8587, 0.7643], ["O", 0.2623, 0.1212, 0.6709], ["O", 0.4792, 0.4758, 0.9575], ["P", 0.1398, 0.317, 0.9069], ["Ta", 0.5391, 0.06, 0.6003], ["O", 0.91, 0.3972, 0.9875], ["O", 0.983, 0.4728, 0.8335], ["O", 0.9334, 0.033, 0.8236], ["O", 0.6007, 0.629, 0.4688], ["O", 0.0654, 0.5462, 0.5734], ["O", 0.5707, 0.9212, 0.5951], ["O", 0.3334, 0.8667, 0.983], ["O", 0.5146, 0.382, 0.815], ["O", 0.5675, 0.8818, 0.8692], ["O", 0.6247, 0.3976, 0.6985], ["O", 0.449, 0.9217, 0.9237], ["Ta", 0.4913, 0.6862, 0.5071], ["O", 0.2326, 0.0782, 0.5813], ["O", 0.7049, 0.7111, 0.8311], ["O", 0.3824, 0.8802, 0.5612], ["Ta", 0.8458, 0.9936, 0.8665], ["O", 0.6756, 0.0853, 0.9609], ["O", 0.9274, 0.5736, 0.6508], ["P", 0.0777, 0.5072, 0.8606], ["O", 0.4151, 0.5195, 0.718], ["O", 0.6576, 0.4714, 0.9205], ["O", 0.8284, 0.4349, 0.6876], ["O", 0.6139, 0.0515, 0.4901], ["O", 0.1429, 0.2953, 0.6113], ["O", 0.869, 0.3336, 0.7572], ["O", 0.409, 0.3087, 0.7021], ["O", 0.5258, 0.5504, 0.6547], ["O", 0.4784, 0.3517, 0.6321], ["O", 0.3833, 0.9851, 0.4905], ["O", 0.0638, 0.3333, 0.7816], ["Ta", 0.316, 0.0031, 0.538], ["O", 0.7738, 0.9531, 0.5303], ["O", 0.8695, 0.8847, 0.9062], ["Ta", 0.3391, 0.7945, 0.938], ["O", 0.3634, 0.6764, 0.7585], ["O", 0.8218, 0.1178, 0.6348], ["O", 0.012, 0.7341, 0.5973], ["O", 0.1003, 0.7135, 0.6679], ["P", 0.8503, 0.5584, 0.6847], ["O", 0.2954, 0.4183, 0.6264], ["O", 0.5689, 0.9915, 0.8101], ["O", 0.1712, 0.2174, 0.8265], ["O", 0.8893, 0.3987, 0.9048], ["O", 0.8824, 0.1196, 0.524], ["Ta", 0.7175, 0.1015, 0.5232], ["O", 0.3726, 0.0989, 0.7282], ["O", 0.8079, 0.8794, 0.9752], ["Ta", 0.2681, 0.9036, 0.8563], ["P", 0.4933, 0.9647, 0.8868], ["O", 0.0642, 0.1325, 0.781], ["O", 0.4993, 0.7654, 0.8097], ["O", 0.5454, 0.072, 0.8905], ["O", 0.4732, 0.7164, 0.9529], ["O", 0.22, 0.2427, 0.7561], ["O", 0.9486, 0.2784, 0.488], ["O", 0.4626, 0.5834, 0.8934], ["O", 0.1531, 0.5754, 0.8412], ["P", 0.13, 0.2336, 0.7853], ["O", 0.4598, 0.5251, 0.4989], ["O", 0.2686, 0.4793, 0.9416], ["O", 0.5228, 0.1814, 0.7957], ["O", 0.2503, 0.6906, 0.9523], ["O", 0.1237, 0.623, 0.4638], ["O", 0.9065, 0.921, 0.4779], ["O", 0.7427, 0.2793, 0.9296], ["Ta", 0.3691, 0.3807, 0.939], ["Ta", 0.4935, 0.4275, 0.6821], ["O", 0.7598, 0.9095, 0.8355], ["O", 0.4911, 0.933, 0.7039], ["O", 0.7819, 0.5467, 0.8653], ["O", 0.0882, 0.2067, 0.8965], ["O", 0.8762, 0.6037, 0.7221], ["O", 0.671, 0.3347, 0.764], ["Ta", 0.2964, 0.2182, 0.7094], ["P", 0.9026, 0.8752, 0.9489], ["O", 0.253, 0.2876, 0.9145], ["O", 0.9901, 0.1909, 0.9694], ["Ta", 0.7582, 0.3343, 0.7201], ["O", 0.0318, 0.5467, 0.8986], ["O", 0.9546, 0.2388, 0.8373], ["O", 0.1134, 0.4699, 0.6458], ["O", 0.2619, 0.8245, 0.8086], ["O", 0.363, 0.565, 0.8242], ["O", 0.3731, 0.7439, 0.4863], ["O", 0.7471, 0.2053, 0.6946], ["Ta", 0.0509, 0.0941, 0.9393], ["O", 0.8325, 0.7711, 0.5141], ["O", 0.2446, 0.5409, 0.5171], ["O", 0.1739, 0.8561, 0.6108], ["O", 0.6506, 0.6667, 0.8976], ["O", 0.1072, 0.7278, 0.5303], ["O", 0.8427, 0.5678, 0.9539], ["Ta", 0.632, 0.8458, 0.8182], ["P", 0.3949, 0.6419, 0.7181], ["P", 0.6887, 0.619, 0.8594], ["O", 0.1803, 0.0663, 0.9583], ["O", 0.1618, 0.0051, 0.8453], ["P", 0.9798, 0.179, 0.51], ["O", 0.588, 0.7925, 0.5116], ["O", 0.3602, 0.3132, 0.9869], ["O", 0.6017, 0.5485, 0.8407], ["O", 0.4205, 0.4167, 0.5687], ["O", 0.3878, 0.7794, 0.6313], ["O", 0.2019, 0.322, 0.68], ["Ta", 0.6128, 0.6757, 0.6654], ["Ta", 0.0997, 0.5789, 0.5226], ["O", 0.9649, 0.7738, 0.9541], ["O", 0.6654, 0.8028, 0.6885], ["O", 0.6002, 0.728, 0.6174], ["O", 0.2325, 0.8792, 0.9073], ["Ta", 0.7499, 0.3896, 0.8905], ["O", 0.0533, 0.2056, 0.5446], ["Ta", 0.0621, 0.6174, 0.6251], ["O", 0.269, 0.891, 0.683], ["O", 0.7767, 0.36, 0.8304], ["P", 0.3854, 0.3542, 0.6042], ["O", 0.6364, 0.2826, 0.8704], ["O", 0.2125, 0.6481, 0.6147], ["O", 0.6206, 0.1265, 0.6462], ["Ta", 0.4618, 0.487, 0.8517], ["P", 0.1807, 0.3742, 0.6413], ["O", 0.4216, 0.3798, 0.8853], ["Ta", 0.6411, 0.172, 0.9213], ["P", 0.6025, 0.0905, 0.7889], ["Ta", 0.6315, 0.9264, 0.7162], ["O", 0.9881, 0.049, 0.8894], ["O", 0.3534, 0.7646, 0.8682], ["O", 0.6521, 0.1231, 0.5698], ["O", 0.7297, 0.0104, 0.6868], ["O", 0.5006, 0.694, 0.7068], ["O", 0.7185, 0.2362, 0.5035], ["O", 0.3954, 0.9815, 0.8582], ["O", 0.6262, 0.6255, 0.9855], ["O", 0.1857, 0.9221, 0.5348], ["Ta", 0.0902, 0.838, 0.5655], ["O", 0.4406, 0.078, 0.5617], ["O", 0.0538, 0.581, 0.9781], ["Ta", 0.9584, 0.4865, 0.9456], ["O", 0.9757, 0.9704, 0.959], ["O", 0.6172, 0.0645, 0.7465], ["O", 0.082, 0.3676, 0.94], ["Ta", 0.2318, 0.7619, 0.6504], ["O", 0.4305, 0.0344, 0.6388], ["P", 0.8674, 0.8857, 0.5178], ["Ta", 0.3601, 0.0038, 0.6841], ["Ta", 0.053, 0.1113, 0.8412], ["O", 0.0486, 0.1059, 0.4841], ["O", 0.7615, 0.0927, 0.8867], ["Ta", 0.3645, 0.7145, 0.8154], ["Ta", 0.4743, 0.7957, 0.5905], ["P", 0.7345, 0.1141, 0.6619], ["O", 0.3581, 0.3533, 0.4755], ["O", 0.1303, 0.3913, 0.8706], ["O", 0.7402, 0.5995, 0.6682], ["O", 0.702, 0.1436, 0.806], ["O", 0.3436, 0.2468, 0.5949], ["O", 0.5257, 0.2385, 0.9471], ["Ta", 0.1977, 0.2115, 0.565], ["O", 0.3072, 0.6679, 0.6902], ["Ta", 0.5607, 0.5863, 0.936]]}, "definitions": "The barrier for holes is the channel's valence edge less the insulator's, and that for electrons is the insulator's conduction edge less the channel's. By our own rule, the glass's valence edge passes over one filled level for every 20 anions, which in oxides usually puts it 0.2 to 0.7 eV under the highest, and with nitrogen can put it further. Its conduction edge passes over up to as many empty levels that are spread over fewer than ten atoms.", "notes_on_the_results": {"caveats": ["The channel has next to no gap in this calculation, and any that the real one has would lower the barrier for electrons."]}, "run_times": ["r²SCAN and HSE06 on the channel's crystal in our DFT code (8 atoms): 296 s on 16 vCPUs (Intel Xeon).", "melt, quench and vibrations of the glass with PET-MAD, 6 runs (105 atoms): 1,186 to 1,490 s each on 4 vCPUs (Intel Xeon).", "r²SCAN relaxation of the glass in our DFT code, 6 runs (105 atoms): 248 to 983 s each on 16 vCPUs (AMD EPYC, Intel Xeon).", "levels of the glass in our DFT code, once with HSE06 and twice with dielectric-dependent PBE0, 6 runs (105 atoms): 275 to 430 s each on 16 vCPUs (AMD EPYC, Intel Xeon).", "melt and quench of the insulator on the channel with PET-MAD, 10 runs (261 atoms): 1,205 to 3,281 s each on 16 vCPUs (AMD EPYC).", "r²SCAN relaxation of the stack in our DFT code, 10 runs (261 atoms): 444 to 1,252 s each on 16 vCPUs (AMD EPYC, Intel Xeon)."]}